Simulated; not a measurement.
{"formula": "BiSb3Te6", "space_group": "R-3m", "property": "point defect", "of": {"defect": "Pb on Bi's site"}, "method": {"name": "r²SCAN+rVV10 supercell at one k-point, searched from several starting structures in PBEsol, corrected for its size, and set against HSE06's band edges", "program": "VASP 6.6.1, with our DFT code for the band edges and the permittivity, and pydefect 0.10.1 for the correction", "known_error": "Twenty-four acceptors' levels were 0.26 eV from measured ones on average, and mostly too deep; formation energies were 0.5 eV off for Schottky and Frenkel pairs, nearly all in halides, and a like calculation of neutral oxygen vacancies was 0.8 eV off."}, "notes": ["Spin–orbit coupling is left out, and could move a level in the 6p shell of Pb by half an eV or more, though hardly one in its 6s shell.", "Only the nearest neighbours are listed, so longer bonds may be left out.", "The remaining notes are on the crystal's structure and ground state.", "The ground state's band edges weren't searched for again with spin–orbit coupling, so its gap with that may be too wide. The ground state's two gaps alone don't show whether spin–orbit coupling has inverted the bands.", "Without spin–orbit coupling, the gap in r²SCAN+rVV10 of a compound of Pb, Bi or Po can be far wider than the real one, as it is in PbTe and Bi₂Te₃.", "With spin–orbit coupling a gap in r²SCAN+rVV10 is usually too narrow, unless the bands are inverted, so it needn't be nearer the real one than the gap without."], "caution": "Some of these results are doubtful; see the notes after them.", "structure": {"cell": {"a": 8.628, "c": 31.106}, "sites": [["Bi", "6c", 0, 0, 0.3984], ["Sb", "18h", 0.1659, 0.8341, 0.9363], ["Te", "3a", 0, 0, 0], ["Te", "6c", 0, 0, 0.2162], ["Te", "9e", 0.5, 0, 0], ["Te", "18h", 0.1621, 0.8379, 0.1192]], "relaxed_in": "r²SCAN+rVV10", "starting_structure": "an ordered model of a disordered alloy, made by putting other elements into a structure from the Materials Project or the Crystallography Open Database and relaxing it with the learned potential PET-OMat"}, "values": {"host_band_gap_eV": 0.52, "stable_charges": [0, -1], "transition_levels": [{"charges": "0/-1", "above_valence_band_eV": 0.0, "below_conduction_band_eV": 0.52, "kind": "shallow acceptor"}], "formation_energy_with_fermi_level_at_valence_band_top_eV": {"0": 0.14, "-1": 0.14}, "formation_energy_with_fermi_level_in_mid_gap_eV": -0.12, "growth_for_these_energies": {"favours_the_defect": "most", "chemical_potentials_from_elements_at_0_K_eV": {"Pb": -0.98, "Bi": -0.71}, "in_equilibrium_with": ["elemental Te", "solid PbTe from the Materials Project", "solid PbSb₆Te₁₀ (structure by analogy)"]}}, "ground_state": {"method": "r²SCAN+rVV10", "program": "our DFT code", "energy_above_hull_meV_per_atom": 0, "magnetic_order": "none"}, "notes_on_the_results": {"notes": ["Charges from +1 to −1 were calculated, in a supercell of 60 atoms whose images lie 11.5 Å apart. There, at one mean-value k-point, away from Γ, VASP relaxed six defect structures with PBEsol, and then, with r²SCAN+rVV10, the best at each charge that the defect held. A relaxation stops, often at its first step in the second functional, once it is predicted to gain under 4 meV more in the first or 8 meV in the second, and that gain is counted. One that runs out of steps may have up to 50 meV left. The size correction (after Kumagai and Oba) uses a static permittivity of 26 to 154 by axis, from our DFT code's perturbation theory with r²SCAN. That functional gives this crystal a direct gap of only 0.39 eV, so the permittivity is a rough one, from a coarse k-mesh that avoids the points of high symmetry.", "Aligned by the mean electrostatic potential, HSE06's valence-band top lies 0.12 eV below r²SCAN+rVV10's, and its conduction-band bottom 0.04 eV above r²SCAN+rVV10's, whose gap is 0.36 eV with the supercell's settings. These values leave out spin–orbit coupling, which narrows the ground state's gap by 0.20 eV. Unless it is said below, a deep level stays put while those edges move, so its depth changes by that edge's shift.", "The level (0/−1) is shallow: no deeper state of its hole was found by a search that began in PBEsol, and a hydrogen-like model with a calculated band mass of 0.16 free-electron masses binds it by under 0.01 eV.", "At a charge of −1, it has 6 Te at 3.11 to 3.27 Å, where Bi had 6 Te at 3.06 to 3.21 Å.", "With the Fermi level less than 0.39 eV below the conduction-band bottom its energy is below zero, so it would form until it had pushed the Fermi level back."]}, "run_times": {"this_property": ["Our DFT code, r²SCAN single point (20 atoms, 16 k-points): 11 s on 4 vCPUs (AMD EPYC).", "Our DFT code, r²SCAN single point (20 atoms, 108 k-points): 8 s on 16 vCPUs (AMD EPYC).", "Our DFT code, r²SCAN single point with band energies, 3 runs (20 atoms, 49 k-points): from 10 s (bands at 14 k-points) to 16 s (bands at 39 k-points) on 16 vCPUs (AMD EPYC), summing to 37 s.", "Our DFT code, r²SCAN single point with band energies (20 atoms, 36 k-points, bands at 4 k-points): 14 s on 4 vCPUs (AMD EPYC).", "Our DFT code, HSE06 single point with band energies (20 atoms, 25 k-points, bands at 5 k-points): 3.6 min on 32 vCPUs (AMD EPYC).", "Our DFT code, r²SCAN DFPT permittivity and Born charges with their ground state (20 atoms, 16 k-points): 5.5 min on 16 vCPUs (AMD EPYC).", "Our DFT code, r²SCAN DFPT Γ-point phonons with their ground state (20 atoms, 16 k-points): 32 min on 16 vCPUs (AMD EPYC).", "pydefect, finite-size charge corrections, 5 runs: 2 to 3 s each on 4 vCPUs (Intel Xeon), summing to 12 s.", "Its runs, timed or not, include those on the perfect crystal, and any on an element, but not those behind its hull of competing phases."]}}